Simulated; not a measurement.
{"formula": "MgAg8In2", "space_group": "C2/m", "property": "plasma frequency and Fermi velocity", "method": {"name": "r²SCAN", "program": "The DFT code and BoltzTraP2 26.3.1", "known_error": "In our tests on 28 metals, its plasma frequencies missed the measured ones by 13% in the median and were mostly too high, most of all in the magnets Fe and FeSn, at 1.7 and 2.6 times the measured."}, "notes": ["BoltzTraP2 interpolated the bands from 6959 irreducible k-points. The sums over the Fermi surface are at 300 K, without spin–orbit coupling. The plasma frequency is Drude's, unscreened. All electrons are taken to have one mean free path λ, which isn't calculated. Correlations that make electrons heavier are left out."], "values": {"plasma_frequency_eV": 6.99, "rms_fermi_velocity_1e5_m_per_s": 11.5, "resistivity_times_mean_free_path_1e-16_ohm_m2": 12.2, "lowest_plasma_frequency_eV": 6.53, "highest_plasma_frequency_eV": 7.29, "resistivity_times_mean_free_path_along_best_axis_1e-16_ohm_m2": 11.5, "resistivity_times_mean_free_path_along_worst_axis_1e-16_ohm_m2": 13.5}, "structure": {"cell": {"a": 15.136, "b": 4.126, "c": 6.69, "beta": 106.38}, "sites": [["Mg", "2a", 0, 0, 0], ["Ag", "4i", 0.0884, 0, 0.4526], ["Ag", "4i", 0.178, 0, 0.9152], ["Ag", "4i", 0.3658, 0, 0.8163], ["Ag", "4i", 0.4566, 0, 0.2699], ["In", "4i", 0.2771, 0, 0.3499]], "relaxed_in": "r²SCAN", "starting_structure": "a calculated one from the Alexandria database"}, "ground_state": {"method": "r²SCAN", "program": "dft", "energy_above_hull_meV_per_atom": 12, "magnetic_order": "none"}, "notes_on_the_results": {"notes": ["The plasma frequency is 7.29 eV at 17° from [101], 7.12 along b and 6.53 at 26° from [10−1], with a root mean square of 6.99. On their own k-mesh, these sums have 0.26 states per eV and atom at the Fermi level.", "The resistivity times λ is 11.5 × 10⁻¹⁶ Ω m² at 17° from [101], 11.8 along b and 13.5 at 26° from [10−1], with a harmonic mean of 12.2."]}, "run_times": {"this_property": ["r²SCAN single point with band energies, 19 runs (11 atoms, 225 k-points): from 13 s (bands at 121 k-points) to 36 s (bands at 824 k-points) on 16 vCPUs (AMD EPYC), summing to 8.1 min.", "BoltzTraP2, band interpolation and Boltzmann transport, 4 runs (11 atoms, 6 bands): from 12 s (121 irreducible k-points) to 36 s (2,471 irreducible k-points) on 4 vCPUs (Intel Xeon), summing to 76 s.", "BoltzTraP2, band interpolation and Boltzmann transport (11 atoms, 6 bands, 6,959 irreducible k-points): 2.1 min on 32 vCPUs (Intel Xeon).", "Together these used 3.3 vCPU-hours."]}}